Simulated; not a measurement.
{"formula": "Sc5Co2Cu", "space_group": "I4/mcm", "property": "magnetic ground state among collinear orders", "method": {"name": "r²SCAN", "program": "dft", "known_error": "On metals of V to Ni other than oxides and halides in our tests, it told rightly whether a magnet has a net moment or is an antiferromagnet in 82 of 96, made strong magnets' net moments 14% too large on average, and gave moments to 13 of 22 that have no magnetic order. Its competing phases and elements may have used any of our builds. Put on one zero, their energies agreed within 0.13 meV per atom in nine of ten, but about one magnetic run in fifty ended in another state."}, "notes": ["The moments are spins alone, and a site's is that within a sphere whose radius is about 0.4 of its atom's shortest bond.", "A label such as Sc1 counts that element's sites, in the structure's order.", "Moments that are too large can reverse the polarisation's sign, as they do in iron.", "r²SCAN puts the magnetic metals Cr, Fe and Co too low in energy beside many of their compounds, so one that has been made can seem unstable, most of all where that element is among its competing phases.", "In our tests r²SCAN made most magnetic metals' net moments too large, a few by over half. A weak moment can be several times too large, and even a large one may not be real."], "caution": "Some of these results are doubtful; see the notes after them.", "values": {"magnetic_order": "ferromagnetic", "kind_of_order_is_decided_in_this_method": true, "net_moment_μB_per_formula_unit": 0.43, "magnetisation_T": 0.034, "site_moments_μB": {"Sc1": -0.09, "Sc2": -0.07, "Co": 0.57}, "spin_polarisation_at_fermi_level_percent": -5, "list_of_orders": [{"order": "parallel spins", "energy_meV_per_magnetic_atom": 0}, {"order": "spins opposed in all of the Co–Co pairs at 3.89 Å and none at 6.13 Å", "energy_meV_per_magnetic_atom": 5.0}, {"order": "spins opposed in half of the Co–Co pairs at 3.89 Å and none at 6.13 Å (0.4 μB on Co)", "energy_meV_per_magnetic_atom": 6.9}, {"order": "spins opposed in all of the Co–Co pairs at 3.89 Å and all at 6.13 Å (0.2 μB on Co)", "energy_meV_per_magnetic_atom": 8.6}]}, "structure": {"cell": {"a": 7.094, "c": 11.634}, "sites": [["Sc", "4c", 0, 0, 0], ["Sc", "16l", 0.1587, 0.6587, 0.1399], ["Co", "8h", 0.3633, 0.8633, 0], ["Cu", "4a", 0, 0, 0.25]], "relaxed_in": "r²SCAN", "starting_structure": "a calculated one from the Alexandria database"}, "ground_state": {"method": "r²SCAN", "program": "dft", "energy_above_hull_meV_per_atom": 72}, "notes_on_the_results": {"notes": ["By their coarse meshes of k-points, the list's energies can be several meV off.", "The polarisation is averaged over about 0.1 eV, and is negative since it favours the minority spin.", "DFT often gives a metal weak moments that the real one lacks, so this one's may not be real.", "This is the lowest state found from ten collinear starts. The list's distances and energies, per Co, are from rougher runs with fewer k-points, on the structure relaxed from parallel spins. With the full k-points, and relaxed only where that promised a gain, the best other state lies 4.6 meV per Co higher. The list leaves out the state without moments, which lies at +8.8."]}}